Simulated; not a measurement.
{"formula": "PaRh3H", "space_group": "Pm-3m", "property": "plasma frequency and Fermi velocity", "method": {"name": "r²SCAN", "program": "The DFT code and BoltzTraP2 26.3.1", "known_error": "In our tests on 28 metals, its plasma frequencies missed the measured ones by 13% in the median and were mostly too high, most of all in the magnets Fe and FeSn, at 1.7 and 2.6 times the measured."}, "notes": ["BoltzTraP2 interpolated the bands from 728 irreducible k-points. The sums over the Fermi surface are at 300 K, without spin–orbit coupling. The plasma frequency is Drude's, unscreened. All electrons are taken to have one mean free path λ, which isn't calculated. Correlations that make electrons heavier are left out.", "In reality an actinide's 5f bands are much changed by spin–orbit coupling and by correlation, which are left out, so these figures are only a rough guide wherever those bands reach the Fermi level.", "The remaining notes are on the crystal's structure and ground state.", "Few compounds of Pa have been made, so a missing competing phase is likelier than usual.", "DFT can miss strong correlation in the 5f bands of protactinium, so the real states at the Fermi level may be quite different."], "values": {"plasma_frequency_eV": 4.63, "rms_fermi_velocity_1e5_m_per_s": 3.92, "resistivity_times_mean_free_path_1e-16_ohm_m2": 11.0}, "structure": {"cell": {"a": 4.071}, "sites": [["Pa", "1a", 0, 0, 0], ["Rh", "3c", 0, 0.5, 0.5], ["H", "1b", 0.5, 0.5, 0.5]], "relaxed_in": "r²SCAN", "starting_structure": "a calculated one from the Open Quantum Materials Database"}, "ground_state": {"method": "r²SCAN", "program": "dft", "energy_above_hull_meV_per_atom": 0, "magnetic_order": "none"}, "notes_on_the_results": {"notes": ["On their own k-mesh, these sums have 0.72 states per eV and atom at the Fermi level."]}, "run_times": {"this_property": ["r²SCAN single point with band energies, 6 runs (5 atoms, 686 k-points): from 7 s (bands at 55 k-points) to 23 s (bands at 320 k-points) on 4 vCPUs (Intel Xeon), summing to 91 s.", "r²SCAN single point with band energies (5 atoms, 686 k-points, bands at 728 k-points): 6 s on 16 vCPUs (Intel Xeon).", "BoltzTraP2, band interpolation and Boltzmann transport, 4 runs (5 atoms, 5 bands): from 6 s (55 irreducible k-points) to 16 s (140 irreducible k-points) on 4 vCPUs (AMD EPYC), summing to 47 s.", "Together these used 11 vCPU-minutes."]}}